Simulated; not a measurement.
{"formula": "NpSe2Cl2", "space_group": "C2/m", "property": "magnetic ordering temperature, exchange couplings and magnons", "method": {"name": "r²SCAN+rVV10 fit to collinear orders' energies, with a classical Monte Carlo", "program": "The DFT code and UppASD 6.0.2", "known_error": "Our tests had too few crystals with such spins to give its error."}, "notes": ["The couplings are from the energies of collinear orders, with the relaxed crystal held. 19 runs were made, in cells of up to 20 atoms. The k-meshes have 40 to 80 points. The order's distortion, which is averaged out of the structure, is left out of these runs too. It lowers the calculated order, so the model can understate that order's stability and its ordering temperature.", "The Curie–Weiss temperature is much rougher than an ordering temperature, and can have the wrong sign where couplings compete.", "With the same couplings, quantum spins S would have mean-field and Curie–Weiss temperatures (S + 1)/S times as large as these classical ones.", "The remaining notes are on the crystal's structure and ground state.", "A partly filled 5f shell has several states in r²SCAN, and a calculation can end in one that is up to 0.1 eV per atom above the lowest, with another gap and another ranking of the magnetic orders.", "The ground state's moments on neptunium are the spins alone, without the orbital moments that spin–orbit coupling brings. The real moments on neptunium, and their order, may be quite different, or they may vanish.", "r²SCAN puts the filled 5f levels of neptunium too high and the empty ones too low, so the real gap may be much wider than r²SCAN's, as it was by 1.5 to 2 eV in our tests of three dioxides.", "r²SCAN+rVV10 can choose the wrong magnetic order, or give one to a crystal that really has none."], "caution": "Some of these results are doubtful; see the notes after them.", "structure": {"cell": {"a": 6.742, "b": 13.335, "c": 6.787, "beta": 113.7}, "sites": [["Np", "4g", 0, 0.15, 0], ["Se", "4i", 0.1399, 0, 0.3452], ["Se", "4i", 0.3487, 0, 0.1451], ["Cl", "8j", 0.275, 0.2923, 0.2451]], "relaxed_in": "r²SCAN+rVV10", "starting_structure": "a calculated one from the Open Quantum Materials Database"}, "values": {"neel_temperature_K": null}, "ground_state": {"method": "r²SCAN+rVV10", "program": "dft", "energy_above_hull_meV_per_atom": 73, "magnetic_order": "antiferromagnetic"}, "notes_on_the_results": {"notes": ["The fit is too poor for any of the figures below to be given as a value. Such a misfit comes from couplings of more than two spins, from orbitals that are filled differently in different orders, or from longer couplings than could be fitted.", "They are fitted to E = −Σ J e·e over pairs of unit vectors, so a positive J favours parallel spins. There are 7 couplings, out to 7.5 Å, which take in those of longer bonds. Of the couplings, 5 are too small to tell from none, and taken as none. The fit misses the energies by 3.7 meV per spin, where those energies span 32 meV per spin. The spins are Np 3.0 μB, by the orders' net moments. Spin–orbit coupling is left out, and the functional describes the f moments of Np badly, so what follows may be far from the truth.", "The chief couplings in meV, each with the first atom's number of such neighbours and how their spins lie: Np–Np −20.3 (1 at 4.00 Å, opposed), −5.4 (2 at 7.40 Å, opposed).", "All of one atom's couplings add up to: Np +31.1 meV. In such a sum each counts as positive where it favours this order. In the model, parallel spins lie 31 meV per spin above this order, with the structure held.", "In the model this order is stable against every small turn, so no spiral, canting or other order lies lower.", "In a classical Monte Carlo (UppASD) it orders at 4.4 K, against 120 K in mean field. Its couplings of over a twentieth of the strongest join the spins only into chains. The Monte Carlo's figure then rests on what little holds the order together, and on the shape of the sample that was simulated, so it isn't given as a value. Whether and where the real crystal orders would also depend on quantum fluctuations and on the anisotropy, which is left out. The Curie–Weiss temperature is −120 K for these classical spins.", "Magnons, by UppASD's linear spin-wave theory without anisotropy: their band is 20 meV wide, and long waves travel at 14 km/s in the fastest direction. The long waves' speed in the slowest direction couldn't be settled.", "The remaining notes are on the crystal's structure and ground state.", "In its magnetic order, a distortion shifts atoms by up to 0.04 Å, which is averaged out in the structure that is given."]}, "run_times": {"this_property": ["r²SCAN+rVV10 single point, 19 runs (spin-polarised): from 54 s (10 atoms, 80 k-points) to 33 min (20 atoms, 40 k-points) on 16 vCPUs, summing to 2.1 h.", "UppASD, classical Heisenberg Monte Carlo temperature scan with the model's ground state and spin waves (4 spins and 6 couplings per cell, supercells of some thousands of spins): 15 s on 16 vCPUs (Intel Xeon).", "Together these used 33 vCPU-hours."]}}